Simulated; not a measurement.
{"formula": "HfZrB4", "space_group": "Pmmm", "property": "electric field gradients and quadrupole couplings", "method": {"name": "r²SCAN", "program": "dft", "known_error": "In our tests on 74 crystals, 83 quadrupole couplings of various elements lay typically 10% from the measured ones, and within 25% four times in five, though small ones can be far off."}, "notes": ["The gradients are for atoms at rest. Vzz is the tensor's principal value of largest size. A coupling is the size of eQVzz/h, for the isotope's tabulated quadrupole moment Q (Stone, IAEA, INDC(NDS)-0833, 2021). A site's number counts its element's sites in the structure's order.", "Spin–orbit coupling is left out, which can move the gradients at and beside Hf. In our tests it moved some heavy elements' by next to nothing, and Bi's in Bi₂Se₃ by over half."], "caution": "Some of these results are doubtful; see the notes after them.", "values": {"sites": {"Hf": {"Vzz_1e21_V_per_m2": 10.6, "asymmetry": 0.11, "isotope": "177Hf", "quadrupole_coupling_size_MHz": 862, "highest_NQR_line_MHz": 184}, "Zr": {"Vzz_1e21_V_per_m2": 4.22, "asymmetry": 0.09, "isotope": "91Zr", "quadrupole_coupling_size_MHz": 18.0, "highest_NQR_line_MHz": 5.38}, "B1": {"Vzz_1e21_V_per_m2": -0.06, "asymmetry": 0.31, "Vzz_axis": "along a", "isotope": "11B", "quadrupole_coupling_size_MHz": 0.061, "highest_NQR_line_MHz": 0.031}, "B2": {"Vzz_1e21_V_per_m2": 0.12, "asymmetry": 0.51, "Vzz_axis": "along b", "isotope": "11B", "quadrupole_coupling_size_MHz": 0.113, "highest_NQR_line_MHz": 0.059}}}, "structure": {"cell": {"a": 3.153, "b": 3.514, "c": 5.461}, "sites": [["Hf", "1a", 0, 0, 0], ["Zr", "1d", 0.5, 0, 0.5], ["B", "2r", 0, 0.5, 0.3316], ["B", "2t", 0.5, 0.5, 0.1654]], "relaxed_in": "r²SCAN", "starting_structure": "a calculated one from the Materials Project"}, "ground_state": {"method": "r²SCAN", "program": "dft", "energy_above_hull_meV_per_atom": 0, "magnetic_order": "none"}, "notes_on_the_results": {"notes": ["By Löwdin's projections, B1's p orbital along the axis of Vzz holds 0.84 electrons, and the two across it 0.88 each on average; B2's p orbital along the axis of Vzz holds 0.91 electrons, and the two across it 0.85 each on average. These counts move charge from anions to cations, so they compare only between sites with like neighbours, and to about 0.03 electron. In our tests an imbalance of under 0.2 electron followed the gradient poorly.", "At Hf and Zr, a coarser mesh of k-points may change the gradient by up to a quarter, or by 0.04 × 10²¹ V/m² where it is small."]}, "run_times": {"this_property": ["r²SCAN single point with electric field gradients (6 atoms, 6,358 k-points): 7 s on 16 vCPUs (AMD EPYC).", "r²SCAN single point with electric field gradients (6 atoms, 2,912 k-points): 20 s on 4 vCPUs (AMD EPYC).", "r²SCAN single point (6 atoms, 1,344 k-points): 15 s on 4 vCPUs (AMD EPYC).", "Together these used 4.2 vCPU-minutes."]}}